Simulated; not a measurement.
{"formula": "SrLaGaO4", "space_group": "I4mm", "property": "point defect", "of": {"defect": "La vacancy"}, "method": {"name": "r²SCAN supercell at one k-point, searched from several starting structures in PBEsol, corrected for its size, and set against HSE06's band edges", "program": "VASP 6.6.1, with our DFT code for the band edges and the permittivity, and pydefect 0.10.1 for the correction", "known_error": "This sort of defect wasn't checked systematically, but donors' levels deeper than 0.1 eV were 0.4 eV from measured ones on average, and anion vacancies' 0.6 eV, and localised holes were up to 0.8 eV too deep; formation energies were 0.5 eV off for Schottky and Frenkel pairs, nearly all in halides, and a like calculation of neutral oxygen vacancies was 0.8 eV off."}, "notes": ["Charges from +3 to −3 were calculated, in a supercell of 63 atoms whose images lie 10.3 Å apart. There, at one mean-value k-point, away from Γ, VASP relaxed 38 defect structures with PBEsol, and then, with r²SCAN, the best at each charge that the defect held. A relaxation stops, often at its first step in the second functional, once it is predicted to gain under 4 meV more in the first or 8 meV in the second, and that gain is counted. One that runs out of steps may have up to 50 meV left. The size correction (after Kumagai and Oba) uses a static permittivity of 21 to 29 by axis.", "At a charge of −1 or above, the vacancy's holes can bond the anions around it in many ways. So further starting structures brought those anions together, or moved one towards the empty site. The most promising new structures, if any, were also relaxed in r²SCAN, and count where it finds them clearly lower. A still lower one isn't ruled out. Much of the conduction-band bottom lies on La, whose 4f levels r²SCAN misplaces, so the defect's levels are less sure than usual.", "The remaining notes are on the crystal's structure and ground state.", "The gap in r²SCAN is typically 20 to 30% too narrow, by our tests."], "caution": "Some of these results are doubtful; see the notes after them.", "structure": {"cell": {"a": 3.849, "c": 12.575}, "sites": [["Sr", "2a", 0, 0, 0], ["La", "2a", 0, 0, 0.2836], ["Ga", "2a", 0, 0, 0.6353], ["O", "2a", 0, 0, 0.4739], ["O", "2a", 0, 0, 0.8068], ["O", "4b", 0, 0.5, 0.147]], "relaxed_in": "r²SCAN", "starting_structure": "a calculated one from the Materials Project"}, "values": {"host_band_gap_eV": 4.79, "stable_charges": null, "transition_levels": [{"charges": "+1/0", "above_valence_band_eV": 0.87, "below_conduction_band_eV": 3.91}, {"charges": "0/-1", "above_valence_band_eV": null, "below_conduction_band_eV": null}, {"charges": "-1/-2", "above_valence_band_eV": null, "below_conduction_band_eV": null}, {"charges": "-2/-3", "above_valence_band_eV": 1.63, "below_conduction_band_eV": 3.15, "kind": "hole localised at the defect"}], "formation_energy_with_fermi_level_at_valence_band_top_eV": {"+3": 3.98, "+2": 4.31, "+1": 3.95, "0": 4.82, "-1": null, "-2": 7.08, "-3": 8.71}, "formation_energy_with_fermi_level_in_mid_gap_eV": 1.54, "growth_for_these_energies": {"favours_the_defect": "most", "chemical_potentials_from_elements_at_0_K_eV": {"La": -7.61}, "in_equilibrium_with": ["O₂ gas at 1000 K and 1 bar", "solid Sr₂Ga₂O₅ from the Materials Project"]}, "opposite_growth": {"chemical_potentials_from_elements_at_0_K_eV": {"La": -3.49}, "in_equilibrium_with": ["solid La₃GaO₆ from the Materials Project", "solid SrGa₄ from the Materials Project", "solid SrO from the Materials Project"], "adds_to_formation_energy_eV": 4.12}, "unpaired_electrons": {"+1": 2, "0": 1, "-1": 0, "-2": 1, "-3": 0}, "capture_of_a_carrier": {"charge_before": -2, "captures": "electron", "zero_phonon_line_eV": 3.15, "relaxation_energy_eV": 1.2, "mean_phonon_energy_meV": 45, "huang_rhys_factor": 26.4, "classical_barrier_to_nonradiative_capture_eV": 0.79, "emission_peak_if_radiative_eV": 1.95, "emission_width_at_300_K_eV": 0.65}}, "ground_state": {"method": "r²SCAN", "program": "our DFT code", "energy_above_hull_meV_per_atom": 0, "magnetic_order": "none"}, "notes_on_the_results": {"notes": ["Aligned by the mean electrostatic potential, HSE06's valence-band top lies 0.75 eV below r²SCAN's, and its conduction-band bottom 0.28 eV above r²SCAN's, whose gap is 3.76 eV with the supercell's settings. Unless it is said below, a deep level stays put while those edges move, so its depth changes by that edge's shift.", "The charges' crossing (0/−3) lies 1.30 eV above the valence-band top. At the level (−2/−3) the hole is localised on a single O (one with 1 Ga and 4 Sr neighbours). Its energy is taken from the orbital that it empties, in the distorted cell with that orbital filled, since r²SCAN would spread it out, and moves with the valence-band top from r²SCAN to HSE06.", "At a charge of −3, its 9 nearest O (at first 2.39 to 2.74 Å away) move by 0.1 to 0.3 Å outwards. At a charge of 0, with one unpaired electron and 82% of the atoms' spin on two O, one O atom nearby moves 2.2 Å, and then has 1 O at 1.36 Å. At a charge of +1, with two unpaired electrons and 79% of the atoms' spin on two O, one O atom nearby moves 1.5 Å towards the site, and then has 1 O at 1.26 Å, while one other O atom moves 1.0 Å towards the site. At a charge of −2 the defect has the localised hole. 72% of its orbital is on one O, with 15% on another O nearby. The first O's bond to Ga, of 1.92 Å, lengthens by 0.11 Å, and its 4 bonds to Sr, of 2.64 Å, change by between −0.01 and +0.27 Å. The O moves 0.21 Å relative to those neighbours.", "At a charge of +3 it or the atoms near it can rearrange, but the best such structure that was found misses being stable by 0.03 eV where it comes nearest: one O atom nearby moves 2.4 Å, into the empty site, and then has 2 O at 1.44 to 1.53 Å, and 5 atoms have between them formed 3 O–O bonds of 1.44 to 1.55 Å.", "At a charge of −2 the defect can capture an electron from the conduction-band bottom, which frees 3.15 eV. The atoms then move, by 3.2 amu^½ Å in mass-weighted distance, and give 1.20 eV to phonons, so the emission peaks at 1.95 eV. Of that relaxation, 0.34 eV is the correction for the cell's size, mostly for the ions' polarisation beyond it. The motion and its forces are only those within the cell. By the forces that set off that motion, the phonons' mean energy is 45 meV, and so the Huang–Rhys factor is 26. That makes the band 0.55 eV wide at half its height in the cold, and 0.65 eV at 300 K. The two states' parabolas cross 0.79 eV up, which is the classical barrier to capture without light. Any error in HSE06's gap passes into these energies. Stiff modes rule the phonons' mean energy, so the Huang–Rhys factor is a lower bound. In our tests in GaN, this method's emission peaks were 0.15 to 0.9 eV too low.", "The closed shell at a charge of −1 came out unstable beside a stable open one, from whose structure it wasn't started. So a lower form or spin of it may have been missed, and its energy and levels aren't settled. With the Fermi level at the conduction-band bottom, Sr on La's site and a distant vacancy of Sr together cost 0.5 eV less, so there this vacancy may turn into such a pair. By this method a hole also traps itself in the perfect crystal, by 0.59 eV, so no more than the rest of its depth binds it to the defect.", "These numbers aren't settled, and are only for information. The charges that came out stable are +1, 0, −2 and −3. With the Fermi level at the valence-band top, the formation energy came out at 6.10 eV at a charge of −1. Counted from the valence-band top, the runs put the level (0/−2) at 1.13 eV.", "O₂ is taken as no richer than at 1000 K and 1 bar, and all else is at 0 K. With the Fermi level less than 1.88 eV below the conduction-band bottom its energy is below zero, so it would form until it had pushed the Fermi level back.", "The size correction reaches 2.1 eV, so the energy at a charge of −3 is less sure. Its structure at a charge of −1 isn't described here, and may differ by bonds that are broken or made. Each charge's spin was chosen at a k-point that splits degenerate levels, and in PBEsol unless another came close there, so a higher one may be the true one. Only the nearest neighbours are listed, so longer bonds may be left out. HSE06 often makes so wide a gap too narrow, by a few tenths of an eV or, in the widest, by over 2 eV, so levels may lie further from one edge or both than is given, and one just inside the true gap may be missed. The edges' error also passes into the formation energies of charged states, and of those with a shallow or localised carrier."]}, "run_times": {"this_property": ["Our DFT code, r²SCAN single point (7 atoms, 100 k-points): 5 s on 4 vCPUs (Intel Xeon).", "Our DFT code, HSE06 single point with band energies (7 atoms, 75 k-points, bands at 4 k-points): 23 s on 16 vCPUs (Intel Xeon).", "Our DFT code, r²SCAN single point with band energies (7 atoms, 243 k-points, bands at 4 k-points): 5 s on 4 vCPUs (Intel Xeon).", "Our DFT code, r²SCAN DFPT Γ-point phonons, permittivity and Born charges with their ground state (7 atoms, 100 k-points, further k-points of its own for the field's response): 29 s on 4 vCPUs (AMD EPYC).", "pydefect, finite-size charge corrections, 50 runs: 2 to 5 s each on 4 vCPUs, summing to 2.2 min.", "Its runs, timed or not, include those on the perfect crystal, and any on an element, but not those behind its hull of competing phases."]}}